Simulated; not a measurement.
{"material": "amorphous SiO₂/largely crystalline HfO₂ with an oxide layer of 50% Lu and 50% Tl", "family": "dipole layers between amorphous silica and largely crystalline hafnia", "design": {"dopant": "Tl", "codopant": "Lu", "share": 50}, "added_cations_1e14_per_cm2": {"Lu": 3.63, "Tl": 3.63}, "method": "Learned potentials made this structure. NEP89 quenched the two films, and PET-MAD relaxed them, and then, with every mass set to 25 u, melted the middle of the stack at 5000 K, held it at 3200 K for 4.5 ps, cooled it to 1400 K in 9 ps and then to 100 K, and relaxed it. r²SCAN at 500 eV (PAW, Γ point, dipole correction) then relaxed it for up to 12 steps, towards 0.12 eV/Å. Atoms tagged 0 stayed where the potentials put them, and those tagged 2 moved as one body. The undoped stacks' and crystalline oxides' values were calculated beforehand in the DFT code, with the same PAW files. A threshold shift is the vacuum step of a blank, which is the same stack with a layer of HfO₂, less this stack's.", "check_against_measurements": "This method missed its check: for six elements, differences between mean shifts were 0.32 V off, where 0.25 was allowed and predicting no change gives 0.44. That supports a large change's direction, and not its size. The other quantities are unchecked. No measured shift was compared for Lu. No measured shift was compared for Tl.", "limits": "There is no silicon channel, gate metal or fixed charge, and the layer was put at the interface by hand. The potentials have no explicit long-range electrostatics. PET-MAD's energies favour large dipoles more than r²SCAN's do, so it probably exaggerates differences between layers. The slab's free faces can set its gap. The melt's height is fixed by an assumed volume for each oxide, which the added thickness mostly repeats.", "note": "This is one small glass. Its step scatters from glass to glass by 0.6 to 1.2 V, depending on the layer, so only the mean of many is a prediction. A state's shares are as the DFT code divides it among the atoms, and another division would give other shares.", "zero_of_the_shifts": "The blank only adds HfO₂ to HfO₂, which should shift nothing, yet its vacuum step lies 0.26 ± 0.05 V from that of the stack with no layer, for an unknown cause. So the zero of these shifts is unsure by about that much, and those from the blank were mostly more negative than the measured ones.", "threshold_shift_of_all_cells_V": {"mean": -0.734, "standard_error": 0.084, "cells": 125, "mean_from_the_stack_with_no_layer": -0.454}, "r2SCAN": {"vacuum_step_hafnia_less_silica_eV": -0.138, "slab_gap_eV": 3.798, "highest_filled_state_shares": {"Si": 0.01, "O": 0.72, "Hf": 0.02, "Tl": 0.22, "Lu": 0.04}, "lowest_empty_state_shares": {"Si": 0.02, "O": 0.43, "Hf": 0.08, "Tl": 0.41, "Lu": 0.06}, "threshold_shift_V": -1.335, "largest_force_left_eV_per_angstrom": 0.057, "dopants": {"Lu": {"effective_coordination_number": 4.7, "oxygen_bond_angstrom": 2.186, "share_of_its_oxygens_on_Si": 0.35, "share_of_its_oxygens_on_Hf": 0.53}, "Tl": {"effective_coordination_number": 3.49, "oxygen_bond_angstrom": 2.649, "share_of_its_oxygens_on_Si": 0.47, "share_of_its_oxygens_on_Hf": 0.4}}, "Si_O_Si_bridges": 45, "oxygens_on_one_Si": 6, "O_O_bonds": 0}, "structure_from_the_learned_potentials": {"cell_angstrom": [10.5, 10.5, 29.0], "elements": "Si Si O O O O O Si O O Si O O O Si O O O Si O O Si Si O O O O Si O O O O Si O Si O Si O Si O O O O O Si O Si Si Si O O Si Si O O O O O O Si O O O O O Si O Si Si O Si O O O O Hf O Hf Hf Hf O O O O O O Hf Hf Hf O O O Hf Hf Hf O O O O O Hf O O O O Hf Hf O O Hf O Hf O O O Hf Hf O O O Hf Hf O O Hf O Hf Hf O Hf O Hf O O O O O O O O O O O O O Tl O O Tl Lu O Tl Lu Lu O O O Tl Lu O", "tags": "0001110101000000110010010001101100011110110111111000000001011011000101102221221221121121121221121121222211112222121212121211112221221111111122221111111111111111", "positions_angstrom": [[7.484, 8.54, 6.224], [7.099, 0.85, 6.212], [1.597, 6.34, 5.881], [4.987, 10.158, 11.876], [3.813, 3.827, 10.623], [8.349, 0.498, 11.828], [4.735, 9.194, 8.89], [1.703, 8.919, 11.689], [6.748, 2.186, 5.346], [8.355, 2.904, 10.589], [2.865, 2.581, 6.349], [6.34, 3.605, 7.456], [8.898, 7.745, 6.27], [1.711, 3.65, 5.912], [1.023, 4.974, 6.523], [5.766, 0.5, 7.112], [2.665, 2.444, 12.731], [7.957, 3.118, 13.034], [5.43, 6.338, 5.987], [4.28, 2.982, 5.708], [6.134, 1.95, 11.635], [6.027, 9.98, 8.362], [9.657, 0.68, 8.042], [1.803, 4.863, 12.32], [5.428, 6.012, 7.602], [2.886, 7.628, 7.838], [1.308, 4.886, 8.125], [2.483, 3.584, 11.637], [1.218, 6.386, 10.367], [9.919, 5.189, 6.331], [6.456, 0.279, 9.694], [9.801, 5.888, 12.254], [6.574, 5.019, 8.239], [10.076, 2.051, 8.837], [5.82, 3.424, 5.915], [10.435, 1.692, 11.25], [5.376, 0.798, 10.807], [4.698, 8.707, 14.056], [3.092, 2.195, 14.306], [6.456, 7.503, 5.558], [4.048, 1.335, 10.019], [10.027, 4.512, 9.904], [7.07, 8.876, 7.772], [1.504, 7.508, 12.519], [7.746, 2.042, 11.867], [6.596, 5.028, 9.855], [0.829, 6.136, 11.942], [4.11, 9.965, 13.245], [9.748, 0.22, 10.991], [3.097, 2.569, 7.948], [2.08, 8.963, 5.752], [1.762, 10.338, 6.582], [2.645, 7.499, 6.234], [8.332, 1.097, 7.232], [2.472, 10.2, 8.026], [7.482, 9.965, 5.412], [10.321, 6.966, 8.282], [2.492, 8.814, 10.253], [4.007, 6.961, 5.544], [0.43, 5.703, 9.181], [0.099, 7.645, 17.492], [2.395, 1.121, 5.828], [9.477, 10.272, 9.409], [1.734, 2.929, 10.267], [0.201, 0.15, 6.912], [9.241, 6.435, 7.16], [7.943, 5.784, 7.852], [9.973, 2.867, 10.17], [3.154, 8.936, 8.76], [0.223, 9.57, 11.559], [3.227, 2.654, 9.548], [5.884, 4.93, 5.26], [5.729, 4.158, 21.724], [5.732, 7.659, 21.717], [8.257, 0.665, 21.918], [8.946, 7.552, 19.812], [8.254, 7.663, 21.915], [4.473, 0.658, 23.301], [3.656, 0.758, 19.711], [9.722, 4.161, 23.313], [3.003, 7.655, 21.908], [2.523, 7.806, 18.152], [2.19, 5.776, 19.872], [0.482, 0.671, 21.72], [4.7, 5.94, 19.83], [7.773, 4.267, 18.181], [4.474, 4.156, 23.307], [8.931, 0.622, 19.702], [3.724, 7.701, 19.739], [5.763, 2.41, 23.681], [7.797, 7.786, 18.153], [0.478, 4.158, 21.73], [9.723, 7.662, 23.302], [6.274, 6.033, 18.444], [9.369, 3.986, 19.281], [3.323, 2.404, 23.736], [10.002, 9.349, 19.488], [2.34, 2.42, 20.169], [0.514, 9.413, 23.664], [2.479, 0.517, 18.128], [1.891, 9.409, 22.197], [0.48, 7.657, 21.72], [3.007, 0.661, 21.911], [3.324, 9.406, 23.722], [6.132, 2.788, 16.397], [1.219, 9.376, 18.321], [6.296, 2.506, 18.35], [7.685, 2.294, 19.971], [8.573, 5.916, 23.735], [9.726, 0.662, 23.305], [5.733, 0.668, 21.722], [1.887, 2.408, 22.21], [1.908, 2.046, 15.352], [5.762, 9.409, 23.669], [5.217, 4.271, 18.251], [7.139, 5.911, 22.207], [3.618, 4.052, 19.697], [8.254, 4.162, 21.927], [2.917, 3.548, 17.847], [3.324, 5.911, 23.733], [4.177, 4.444, 16.397], [7.141, 9.413, 22.205], [4.839, 2.429, 19.834], [10.02, 5.923, 19.52], [6.25, 9.458, 18.64], [10.125, 2.059, 19.046], [4.471, 7.656, 23.297], [1.886, 5.906, 22.209], [8.575, 9.412, 23.733], [1.232, 5.998, 18.025], [0.513, 5.913, 23.681], [7.139, 2.412, 22.212], [0.201, 4.22, 17.759], [7.773, 8.444, 15.272], [2.199, 9.415, 20.152], [4.015, 3.47, 14.697], [6.638, 6.121, 12.893], [7.432, 6.13, 20.114], [7.518, 9.421, 20.189], [0.173, 10.455, 16.982], [8.575, 2.411, 23.741], [5.762, 5.91, 23.673], [0.515, 2.408, 23.684], [3.003, 4.157, 21.924], [7.922, 0.186, 17.977], [4.86, 6.427, 11.043], [5.679, 5.884, 16.241], [2.586, 5.706, 16.473], [7.968, 4.321, 15.478], [6.251, 7.295, 14.593], [5.222, 7.786, 18.201], [2.389, 7.941, 15.294], [7.933, 4.992, 11.746], [1.228, 2.119, 17.354], [2.575, 9.779, 12.732], [4.699, 9.473, 19.989], [5.309, 0.66, 18.178], [6.646, 1.013, 14.92], [9.005, 9.055, 16.769], [4.052, 0.822, 14.172]]}, "structure_after_r2SCAN": {"cell_angstrom": [10.5, 10.5, 29.0], "elements": "Si Si O O O O O Si O O Si O O O Si O O O Si O O Si Si O O O O Si O O O O Si O Si O Si O Si O O O O O Si O Si Si Si O O Si Si O O O O O O Si O O O O O Si O Si Si O Si O O O O Hf O Hf Hf Hf O O O O O O Hf Hf Hf O O O Hf Hf Hf O O O O O Hf O O O O Hf Hf O O Hf O Hf O O O Hf Hf O O O Hf Hf O O Hf O Hf Hf O Hf O Hf O O O O O O O O O O O O O Tl O O Tl Lu O Tl Lu Lu O O O Tl Lu O", "tags": "0001110101000000110010010001101100011110110111111000000001011011000101102221221221121121121221121121222211112222121212121211112221221111111122221111111111111111", "positions_angstrom": [[7.484, 8.54, 6.224], [7.099, 0.85, 6.212], [1.597, 6.34, 5.881], [5.053, 10.063, 11.762], [3.898, 3.872, 10.53], [8.377, 0.52, 11.817], [4.735, 9.194, 8.89], [1.764, 8.95, 11.706], [6.748, 2.186, 5.346], [8.269, 2.877, 10.496], [2.865, 2.581, 6.349], [6.34, 3.605, 7.456], [8.898, 7.745, 6.27], [1.711, 3.65, 5.912], [1.023, 4.974, 6.523], [5.766, 0.5, 7.112], [2.89, 2.47, 12.658], [8.007, 3.168, 12.951], [5.43, 6.338, 5.987], [4.28, 2.982, 5.708], [6.128, 1.92, 11.652], [6.027, 9.98, 8.362], [9.657, 0.68, 8.042], [1.948, 4.891, 12.312], [5.428, 6.012, 7.602], [2.886, 7.628, 7.838], [1.308, 4.886, 8.125], [2.612, 3.614, 11.598], [1.256, 6.349, 10.349], [9.919, 5.189, 6.331], [6.501, 0.292, 9.662], [9.904, 5.822, 12.268], [6.574, 5.019, 8.239], [10.076, 2.051, 8.837], [5.82, 3.424, 5.915], [10.408, 1.79, 11.249], [5.408, 0.78, 10.778], [4.926, 8.682, 13.998], [3.412, 2.193, 14.195], [6.456, 7.503, 5.558], [4.096, 1.331, 9.985], [9.998, 4.518, 9.886], [7.07, 8.876, 7.772], [1.512, 7.529, 12.482], [7.734, 2.056, 11.839], [6.611, 5.043, 9.847], [0.917, 6.118, 11.935], [4.269, 9.905, 13.19], [9.792, 0.274, 11.006], [3.097, 2.569, 7.948], [2.08, 8.963, 5.752], [1.762, 10.338, 6.582], [2.645, 7.499, 6.234], [8.332, 1.097, 7.232], [2.472, 10.2, 8.026], [7.482, 9.965, 5.412], [10.321, 6.966, 8.282], [2.496, 8.819, 10.247], [4.007, 6.961, 5.544], [0.433, 5.701, 9.178], [0.713, 7.524, 17.288], [2.395, 1.121, 5.828], [9.525, 10.282, 9.426], [1.817, 2.919, 10.286], [0.201, 0.15, 6.912], [9.241, 6.435, 7.16], [7.943, 5.784, 7.852], [9.878, 2.889, 10.138], [3.154, 8.936, 8.76], [0.317, 9.684, 11.601], [3.278, 2.659, 9.537], [5.884, 4.93, 5.26], [6.382, 4.039, 21.524], [6.384, 7.539, 21.517], [8.909, 0.546, 21.718], [9.583, 7.45, 19.636], [8.906, 7.544, 21.715], [5.125, 0.539, 23.101], [4.317, 0.648, 19.516], [10.375, 4.042, 23.113], [3.655, 7.536, 21.708], [3.139, 7.69, 17.962], [2.835, 5.657, 19.696], [1.134, 0.552, 21.52], [5.344, 5.871, 19.666], [8.405, 4.129, 17.994], [5.126, 4.037, 23.107], [9.564, 0.504, 19.545], [4.364, 7.616, 19.539], [6.415, 2.291, 23.481], [8.446, 7.674, 17.966], [1.131, 4.039, 21.53], [10.375, 7.542, 23.102], [6.897, 5.947, 18.272], [9.974, 3.886, 19.157], [3.976, 2.285, 23.536], [10.645, 9.236, 19.33], [2.979, 2.297, 19.955], [1.167, 9.294, 23.464], [3.142, 0.38, 17.938], [2.543, 9.29, 21.997], [1.133, 7.538, 21.519], [3.659, 0.542, 21.711], [3.976, 9.287, 23.522], [6.6, 2.769, 16.239], [1.854, 9.27, 18.147], [6.918, 2.431, 18.194], [8.31, 2.187, 19.805], [9.225, 5.797, 23.535], [10.378, 0.543, 23.104], [6.386, 0.549, 21.522], [2.539, 2.289, 22.01], [2.246, 2.075, 15.251], [6.414, 9.29, 23.469], [5.853, 4.198, 18.123], [7.791, 5.792, 22.006], [4.267, 3.955, 19.533], [8.906, 4.043, 21.727], [3.598, 3.395, 17.676], [3.976, 5.792, 23.532], [4.812, 4.289, 16.242], [7.794, 9.294, 22.005], [5.492, 2.323, 19.666], [10.659, 5.823, 19.359], [6.895, 9.358, 18.418], [10.741, 1.964, 18.934], [5.124, 7.537, 23.096], [2.539, 5.786, 22.009], [9.228, 9.293, 23.533], [1.843, 5.88, 17.885], [1.165, 5.794, 23.481], [7.791, 2.293, 22.012], [0.831, 4.097, 17.655], [8.09, 8.565, 15.246], [2.864, 9.303, 19.956], [4.449, 3.385, 14.526], [6.809, 6.265, 12.801], [8.09, 5.997, 19.916], [8.151, 9.3, 19.986], [0.788, 10.357, 16.852], [9.227, 2.292, 23.54], [6.415, 5.791, 23.473], [1.167, 2.289, 23.484], [3.655, 4.038, 21.724], [8.572, 0.095, 17.805], [4.955, 6.532, 11.121], [6.286, 5.779, 16.076], [3.19, 5.556, 16.347], [8.553, 4.248, 15.364], [6.567, 7.373, 14.576], [5.851, 7.693, 17.984], [2.672, 7.662, 15.147], [7.996, 5.016, 11.697], [1.847, 2.034, 17.315], [2.71, 9.721, 12.748], [5.37, 9.37, 19.779], [5.959, 0.573, 17.974], [6.898, 0.86, 14.853], [9.611, 8.975, 16.591], [4.292, 0.783, 14.054]]}, "run_times": ["melt and quench of 2 cells with the learned potential PET-MAD, 64 runs (160 atoms): 1,968 to 5,215 s each on 4 vCPUs (AMD EPYC, Intel Xeon).", "r²SCAN relaxation, 125 runs (160 atoms): 128 to 1,288 s each on 16 vCPUs (AMD EPYC, Intel Xeon).", "HSE06 single point, 4 runs (160 atoms): 514 to 918 s each on 16 vCPUs (AMD EPYC, Intel Xeon)."]}